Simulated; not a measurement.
{"formula": "Ga4As3P", "space_group": "P-43m", "property": "point defect", "of": {"defect": "interstitial As"}, "method": {"name": "r²SCAN supercell at one k-point, searched from several starting structures in PBEsol, corrected for its size, and set against HSE06's band edges", "program": "VASP 6.6.1, with our DFT code for the band edges and the permittivity, and pydefect 0.10.1 for the correction", "known_error": "This sort of defect wasn't checked systematically, but donors' levels deeper than 0.1 eV were 0.4 eV from measured ones on average, and anion vacancies' 0.6 eV, and localised holes were up to 0.8 eV too deep; formation energies were 0.5 eV off for Schottky and Frenkel pairs, nearly all in halides, and a like calculation of neutral oxygen vacancies was 0.8 eV off."}, "notes": ["The remaining notes are on the crystal's structure and ground state.", "The gap in r²SCAN is typically 20 to 30% too narrow, by our tests."], "caution": "Some of these results are doubtful; see the notes after them.", "values": {"host_band_gap_eV": 1.67, "stable_charges": [1, 0, -1], "transition_levels": [{"charges": "+1/0", "above_valence_band_eV": null, "below_conduction_band_eV": null}, {"charges": "0/-1", "above_valence_band_eV": 1.0, "below_conduction_band_eV": 0.67, "kind": "hole localised at the defect"}], "formation_energy_with_fermi_level_at_valence_band_top_eV": {"+3": 3.32, "+2": 3.34, "+1": 3.06, "0": 3.76, "-1": 4.76}, "formation_energy_with_fermi_level_in_mid_gap_eV": 3.76, "growth_for_these_energies": {"favours_the_defect": "most", "chemical_potentials_from_elements_at_0_K_eV": {"As": 0.0}, "in_equilibrium_with": ["the phases into which the crystal would decompose, in its place", "elemental As"]}, "opposite_growth": {"chemical_potentials_from_elements_at_0_K_eV": {"As": -0.91}, "in_equilibrium_with": ["the phases into which the crystal would decompose, in its place", "elemental Ga", "solid GaP from the Materials Project"], "adds_to_formation_energy_eV": 0.91}, "unpaired_electrons": {"+1": 0, "0": 1, "-1": 0}}, "structure": {"cell": {"a": 5.611}, "sites": [["Ga", "4e", 0.2457, 0.2457, 0.2457], ["As", "3c", 0, 0.5, 0.5], ["P", "1a", 0, 0, 0]], "relaxed_in": "r²SCAN", "starting_structure": "an ordered model of a disordered alloy, made by putting other elements into a structure from the Materials Project or the Crystallography Open Database and relaxing it with the learned potential PET-OMat"}, "ground_state": {"method": "r²SCAN", "program": "our DFT code", "energy_above_hull_meV_per_atom": 5, "magnetic_order": "none"}, "notes_on_the_results": {"notes": ["Charges from +3 to −3 were calculated, in a supercell of 48 atoms whose images lie 9.7 Å apart. There, at one mean-value k-point, away from Γ, VASP relaxed 34 defect structures with PBEsol, and then, with r²SCAN, the best at each charge that the defect held. A relaxation stops, often at its first step in the second functional, once it is predicted to gain under 4 meV more in the first or 8 meV in the second, and that gain is counted. One that runs out of steps may have up to 50 meV left. The size correction (after Kumagai and Oba) uses a static permittivity of 12.9.", "Aligned by the mean electrostatic potential, HSE06's valence-band top lies 0.18 eV below r²SCAN's, and its conduction-band bottom 0.23 eV above r²SCAN's, whose gap is 1.26 eV with the supercell's settings. Unless it is said below, a deep level stays put while those edges move, so its depth changes by that edge's shift.", "The level (+1/0) isn't settled, since if the localised hole comes out too deep, it comes out too near the valence band. The crossing (+1/−1) doesn't depend on that, and lies 0.85 eV above the valence-band top. At the level (0/−1) the hole is localised on and around one As (one with 3 Ga neighbours). Its energy is taken from the orbital that it empties, in the distorted cell with that orbital filled, since r²SCAN would spread it out, and moves with the valence-band top from r²SCAN to HSE06. In our tests holes that spread this far over their neighbours came out 0.2 to 0.3 eV too deep in a cell of the usual size.", "At a charge of −1, it has 3 Ga at 2.33 to 2.61 Å and 1 P at 2.36 Å, and one P atom has moved 1.2 Å away from it. At a charge of +1, it has 1 Ga at 2.30 Å and 2 As at 2.42 Å, and one Ga atom has moved 1.0 Å away from it. At a charge of 0 the defect has the localised hole. 34% of its orbital is on one As, with 17% on one P nearby. The As's 3 bonds to Ga, of 2.33 to 2.61 Å, lengthen by between 0.02 and 0.15 Å.", "At a charge of +3 it or the atoms near it can rearrange, but the best such structure that was found misses being stable by 0.25 eV where it comes nearest: it has 4 Ga at 2.72 Å and 6 As at 2.77 to 2.84 Å.", "These energies put the crystal 5 meV per atom above its competing phases of other formulas, which is within the functional's error, so it is taken as level with them, which narrows the chemical potentials' range or fixes them.", "The following capture's numbers are only for information, and aren't settled, since the carrier is loosely trapped, and in GaN such a one's emission came out 0.8 eV too low. At a charge of 0 the defect can capture an electron from the conduction-band bottom, which frees 0.67 eV. The atoms then move, by 2.4 amu^½ Å in mass-weighted distance, and give 0.18 eV to phonons, so the emission peaks at 0.50 eV. Of that relaxation, 0.04 eV is the correction for the cell's size, mostly for the ions' polarisation beyond it. The motion and its forces are only those within the cell. By the forces that set off that motion, the phonons' mean energy is 26 meV, and so the Huang–Rhys factor is 6.7. That makes the band 0.16 eV wide at half its height in the cold, and 0.23 eV at 300 K. The two states' parabolas cross 0.35 eV up, which is the classical barrier to capture without light. Any error in HSE06's gap passes into these energies.", "These numbers aren't settled, and are only for information. Counted from the valence-band top, the runs put the level (+1/0) at 0.70 eV.", "With the Fermi level at the valence-band top, the formation energy is 10.89 eV at a charge of −3. By these runs that charge is never stable, and in a larger cell the defect may not keep it.", "The size correction reaches 1.7 eV, so the energy at a charge of +3 is less sure. The charge 0 is stable by only 0.15 eV, which is within this method's error, so it may not be stable at all. Only its likeliest places were calculated, so a lower one may have been missed. Only the nearest neighbours are listed, so longer bonds may be left out."]}, "run_times": {"this_property": ["Our DFT code, r²SCAN single point (8 atoms, 54 k-points): 6 s on 4 vCPUs (AMD EPYC).", "Our DFT code, HSE06 single point with band energies (8 atoms, 5×5×5 k-mesh, bands at 2 k-points): 35 s on 16 vCPUs (AMD EPYC).", "Our DFT code, r²SCAN single point with band energies (8 atoms, 5×5×5 k-mesh, bands at 4 k-points): 7 s on 4 vCPUs (AMD EPYC).", "Our DFT code, r²SCAN DFPT Γ-point phonons, permittivity and Born charges with their ground state (8 atoms, 128 k-points, 432-point k-mesh for the density and further k-points of its own for the field's response): 66 s on 16 vCPUs (AMD EPYC).", "pydefect, finite-size charge corrections, 45 runs: 2 to 3 s each on 4 vCPUs, summing to 97 s.", "Its runs, timed or not, include those on the perfect crystal, and any on an element, but not those behind its hull of competing phases."]}}